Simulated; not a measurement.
{"formula": "HfC", "space_group": "Fm-3m", "property": "relaxed structure and ground state", "method": {"name": "r²SCAN+rVV10", "program": "dft", "spin_orbit_shift_from": {"band gap": "r²SCAN+rVV10+SOC", "formation energy": "r²SCAN+rVV10+SOC"}, "in_general": "The crystal is relaxed with density functional theory in a plane-wave PAW code, using r²SCAN+rVV10, with spin. That is r²SCAN, a meta-GGA functional, with the nonlocal rVV10 term for dispersion forces. DFT starts from a learned potential's guess (PET-MAD or PET-OMat) where that lies near the starting structure, and from the starting structure too where the guess goes far. A few collinear magnetic orders are tried wherever a moment survives, and the relaxation keeps the starting symmetry unless such an order lowers it. All this is at 0 K, for perfectly ordered crystals, without zero-point energy, spin–orbit coupling or a Hubbard U.", "caveats": ["In tests, the formation energies of hafnium's oxides and nitrides differed by up to 0.07 eV per atom between programs that used the same functional."]}, "values": {"volume_Å3_per_atom": 12.41, "density_g_per_cm3": 12.74, "formation_energy_eV_per_atom": -1.122, "cohesive_energy_eV_per_atom": 8.32, "band_gap_eV": 0.0, "formation_energy_with_spin_orbit_eV_per_atom": -1.124, "band_gap_with_spin_orbit_eV": 0.0, "magnetic_order": "none"}, "structure": {"cell": {"a": 4.631}, "sites": [["Hf", "4a", 0, 0, 0], ["C", "4b", 0.5, 0.5, 0.5]], "relaxed_in": "r²SCAN+rVV10", "starting_structure": "a calculated one from the Materials Project", "before_relaxation": {"space_group": "Fm-3m", "cell": {"a": 4.634}, "sites": [["Hf", "4a", 0, 0, 0], ["C", "4b", 0.5, 0.5, 0.5]]}}, "notes_on_the_results": {"notes": ["Relaxed HfC: space group Fm-3m, 2 atoms in the primitive cell, 12.41 Å³ per atom, 12.74 g/cm³", "Neighbours: Hf has 6 C at 2.32 Å and 12 Hf at 3.27 Å [HfC₆ octahedron]. C has 6 Hf at 2.32 Å.", "Formation energy: −1.122 eV per atom, from hcp Hf (space group P6_3/mmc) and graphite (space group P6_3/mmc).", "Magnetism: no moments. No lower state came from starting with parallel spins.", "Band gap (r²SCAN+rVV10): none, so it is a metal. Its electrons could fill whole bands, but these overlap the next by at least 1.49 eV. The density of states at the Fermi level, averaged over about 0.1 eV, is 0.12 per eV per atom.", "In r²SCAN+rVV10 it is a metal with spin–orbit coupling and without it. The coupling raises the density of states at the Fermi level by 0.01 per eV per atom, to 0.13.", "In r²SCAN+rVV10 the coupling lowers the formation energy by 0.002 eV per atom, to −1.124."]}, "run_times": {"this_calculation": ["r²SCAN+rVV10 single point, 4 runs (2 atoms): from 1 s (13×13×13 k-mesh, light settings) to 4 s (13×13×13 k-mesh, spin-polarised, light settings) on 4 vCPUs (AMD EPYC), summing to 10 s.", "r²SCAN+rVV10 relaxation, 2 runs (2 atoms, 4 steps): 6 s (15×15×15 k-mesh) and 8 s (20×20×20 k-mesh) on 4 vCPUs (AMD EPYC).", "r²SCAN+rVV10 single point with band energies (2 atoms, 12×12×12 k-mesh, bands at 256 k-points): 3 s on 4 vCPUs (AMD EPYC).", "r²SCAN+rVV10 single point with density of states (2 atoms, 5,488 k-points): 3 s on 4 vCPUs (AMD EPYC).", "r²SCAN+rVV10+SOC single point with density of states (2 atoms, 5,488 k-points): 14 s on 4 vCPUs (AMD EPYC).", "Together these used 2.9 vCPU-minutes."]}}